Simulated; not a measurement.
{"material": "YGa₂ on β-Ga₂O₃(010)", "family": "contacts to zinc oxide and gallium oxide", "design": {"semiconductor": "beta-Ga2O3", "face": "(010)", "contact": "YGa2"}, "name": "YGa₂ on β-Ga₂O₃(010)", "semiconductor": "beta-Ga2O3", "semiconductor_face": "(010)", "contact": "YGa2", "contact_structure": "relaxed from COD 1523117", "contact_space_group": "P6/mmm", "spin": "none, so any magnetic order is left out", "terminating_element": null, "segregated_element": null, "method": "Periodic cells of alternating semiconductor and contact, each with two interfaces and its own orientation of the contact, which takes the strain. The learned potential PET-MAD chose each cell's endings and arrangement. The DFT code then relaxed all but the semiconductor's middle in r²SCAN (PAW, 480 eV). A barrier joins r²SCAN's Fermi level to the bulk's HSE06 band edges through the electrostatic potential in that middle. It and the interface energy are means of the cell's two interfaces. The interface energy is against the bulk semiconductor and the strained contact, whose strain energy is the learned potential's, at the chemical potentials given, which are in the middle of any range that is left free, and against the pure element for any added atoms. That with no reservoir has each cell at the potentials that favour it least, of those that the two crystals allow. A relaxation has settled once its forces are under 0.12 eV/Å and the next step promises under 0.03 eV, or once they are under 0.35 eV/Å and two steps have gained under 0.03 eV.", "check_against_measurements": {"summary": "This method failed its comparison with measurements on such contacts. Against published electron barriers of 28 contacts on ZnO and β-Ga₂O₃, it was 0.57 eV off (root mean square), and 0.28 eV too low on average. The difference between two contacts was 0.75 eV off, which is worse than the 0.25 eV of predicting none, as it makes barriers vary with the metal far more than measured ones do. Compounds and interface energies are unchecked. That comparison came before the search was made to favour stoichiometric faces, and a rerun of most of its cases was still worse than predicting none. The calculated gaps of ZnO and β-Ga₂O₃ are only 2.50 and 4.19 eV, against a measured 3.35 (as quoted in Allen's thesis, University of Canterbury, 2008) and 4.88 (as quoted by Mock et al., Physical Review B 96, 245205, 2017), so hole barriers are probably too low. So these values are this method's, and aren't known to be a real contact's.", "properties": {}}, "notes": ["every interface is clean and at 0 K; the search lets the outer 3 to 4 Å of each crystal mix, which for a reactive metal can take up most or all of the contact, as that may be only 11 Å thick", "the search is short and can miss the lowest arrangement, and the barriers have no image lowering or band bending", "the k-mesh is shifted to leave out the zone's centre, so states at a band's very edge aren't sampled; a negative barrier means that the Fermi level lies in the band, and its size is rough", "in choosing the cells, any more or less O than a stoichiometric face has was priced at whichever end of the semiconductor's range of chemical potentials favours it least"], "caution": "Some of these results are doubtful; see the notes after them.", "electron_barrier_eV": 0.04, "hole_barrier_eV": 4.15, "hse06_band_gap_eV": 4.19, "interface_energy_J_per_m2": -0.25, "interface_energy_with_no_reservoir_J_per_m2": 0.53, "values_are": "means over the cells", "cells_without_a_result": 0, "barrier_standard_error_eV": 0.19, "barrier_standard_error_is": "from the 0.27 eV by which such a contact's cells usually scatter", "chemical_potentials_against_the_elements_eV": {"Ga": -0.59, "O": -3.09, "Y": -1.18}, "cells": [{"contact_face": "(11-21)", "contact_strains_percent": [4.4, -1.2], "area_angstrom2": 69.1, "formula": "Ga88O96Y17", "electron_barrier_eV": 0.08, "hole_barrier_eV": 4.1, "interface_energy_J_per_m2": -0.24, "rough_electron_barriers_at_the_semiconductors_upper_and_lower_faces_from_the_field_in_its_middle_eV": [-0.18, 0.35], "k_mesh": [6, 2, 1], "largest_force_eV_per_angstrom": 0.101, "relaxation_settled": true, "thickest_mixed_layer_angstrom": 2.9, "contact_atoms": 41, "contact_atoms_over_3.6_angstrom_from_the_semiconductors": 20, "structure_from_the_learned_potential": {"lattice_angstrom": [[5.808, 0.0, 0.0], [2.884, 11.902, 0.0], [0.809, 3.807, 37.876]], "species": ["Ga", "Ga", "Ga", "Ga", "Ga", "Y", "Ga", "Ga", "Ga", "Ga", "Y", "Y", "Y", "Ga", "O", "Ga", "Ga", "O", "O", "O", "Y", "Y", "O", "O", "O", "O", "Ga", "O", "O", "Ga", "Ga", "Ga", "O", "O", "O", "O", "Ga", "O", "Ga", "O", "O", "O", "Ga", "Ga", "Ga", "Ga", "Ga", "Ga", "O", "O", "O", "O", "O", "O", "Ga", "Ga", "Ga", "Ga", "O", "O", "O", "O", "O", "O", "Ga", "Ga", "Ga", "Ga", "O", "O", "O", "O", "O", "O", "Ga", "Ga", "Ga", "Ga", "O", "O", "O", "O", "O", "O", "Ga", "Ga", "Ga", "Ga", "O", "O", "O", "O", "O", "O", "Ga", "Ga", "Ga", "Ga", "O", "O", "O", "O", "O", "O", "Ga", "Ga", "Ga", "Ga", "O", "O", "O", "O", "O", "O", "Ga", "Ga", "Ga", "Ga", "O", "O", "O", "O", "O", "O", "Ga", "Ga", "Ga", "Ga", "O", "O", "O", "O", "O", "O", "O", "Ga", "Ga", "O", "Ga", "Ga", "O", "O", "O", "O", "Ga", "O", "Ga", "O", "O", "O", "Ga", "O", "Ga", "O", "O", "Ga", "O", "Ga", "Ga", "Ga", "O", "O", "O", "O", "O", "O", "O", "O", "Ga", "Y", "Ga", "Ga", "O", "Ga", "O", "Y", "Y", "Ga", "Ga", "Ga", "Ga", "Y", "Y", "Ga", "Ga", "Ga", "Ga", "Y", "Y", "Ga", "Ga", "Ga", "Ga", "Y", "Y", "Ga", "Ga", "Ga", "Ga", "Y", "Y"], "cartesian_positions_angstrom": [[6.008, 1.199, -15.543], [7.34, 7.258, -15.488], [5.833, 9.144, -15.492], [4.765, 3.366, -15.325], [2.127, 3.067, -15.072], [2.976, 9.928, -14.678], [6.57, 5.092, -14.236], [6.121, 10.665, -13.664], [1.797, 0.945, -13.631], [3.014, 7.064, -13.558], [4.669, 1.228, -12.865], [3.514, 4.35, -12.603], [5.697, 7.673, -12.559], [4.058, 10.737, -12.182], [5.144, 3.156, -11.703], [6.119, 4.984, -11.187], [2.931, 7.109, -10.918], [1.998, 4.002, -10.891], [7.112, 8.051, -10.77], [4.828, 0.55, -10.766], [1.195, 1.846, -10.726], [7.037, 10.329, -10.704], [4.533, 8.027, -10.678], [4.853, 11.575, -10.586], [5.909, 5.755, -9.356], [2.917, 6.054, -9.314], [5.752, 7.718, -9.176], [2.79, 2.181, -9.148], [2.688, 10.011, -9.096], [4.368, 1.253, -9.069], [2.78, 4.179, -9.033], [4.324, 10.735, -8.996], [5.868, 9.741, -8.932], [5.927, 2.171, -8.902], [4.112, 4.086, -7.666], [4.276, 0.076, -7.65], [5.742, 4.912, -7.706], [4.557, 7.774, -7.654], [2.911, 6.999, -7.675], [7.134, 7.945, -7.658], [4.368, 11.894, -7.572], [1.542, 3.956, -7.586], [7.302, 9.981, -7.56], [1.359, 1.923, -7.487], [4.343, 10.815, -6.053], [4.342, 1.066, -6.075], [2.98, 4.113, -6.035], [5.711, 7.79, -6.07], [2.73, 9.938, -6.095], [5.931, 1.985, -6.038], [5.919, 9.813, -6.09], [2.771, 2.095, -6.106], [2.841, 6.02, -6.107], [5.835, 5.868, -6.121], [5.802, 4.873, -4.557], [2.89, 7.029, -4.557], [7.328, 10.013, -4.557], [1.364, 1.888, -4.557], [4.192, 3.996, -4.557], [4.5, 7.906, -4.557], [1.58, 3.888, -4.557], [7.111, 8.013, -4.557], [4.309, 0.045, -4.557], [4.382, 11.857, -4.557], [4.339, 10.824, -3.038], [4.352, 1.078, -3.038], [2.982, 4.062, -3.038], [5.709, 7.839, -3.038], [2.729, 9.947, -3.038], [5.962, 1.955, -3.038], [5.926, 9.839, -3.038], [2.766, 2.062, -3.038], [2.847, 5.996, -3.038], [5.844, 5.906, -3.038], [5.802, 4.873, -1.519], [2.89, 7.029, -1.519], [7.328, 10.013, -1.519], [1.364, 1.888, -1.519], [4.192, 3.996, -1.519], [4.5, 7.906, -1.519], [1.58, 3.888, -1.519], [7.111, 8.013, -1.519], [4.309, 0.045, -1.519], [4.382, 11.857, -1.519], [4.339, 10.824, 0.0], [4.352, 1.078, 0.0], [2.982, 4.062, 0.0], [5.709, 7.839, 0.0], [2.729, 9.947, 0.0], [5.962, 1.955, 0.0], [5.926, 9.839, 0.0], [2.766, 2.062, 0.0], [2.847, 5.996, 0.0], [5.844, 5.906, 0.0], [5.802, 4.873, 1.519], [2.89, 7.029, 1.519], [7.328, 10.013, 1.519], [1.364, 1.888, 1.519], [4.192, 3.996, 1.519], [4.5, 7.906, 1.519], [1.58, 3.888, 1.519], [7.111, 8.013, 1.519], [4.309, 0.045, 1.519], [4.382, 11.857, 1.519], [4.339, 10.824, 3.038], [4.352, 1.078, 3.038], [2.982, 4.062, 3.038], [5.709, 7.839, 3.038], [2.729, 9.947, 3.038], [5.962, 1.955, 3.038], [5.926, 9.839, 3.038], [2.766, 2.062, 3.038], [2.847, 5.996, 3.038], [5.844, 5.906, 3.038], [5.802, 4.873, 4.557], [2.89, 7.029, 4.557], [7.328, 10.013, 4.557], [1.364, 1.888, 4.557], [4.192, 3.996, 4.557], [4.5, 7.906, 4.557], [1.58, 3.888, 4.557], [7.111, 8.013, 4.557], [4.309, 0.045, 4.557], [4.382, 11.857, 4.557], [4.348, 10.865, 6.094], [4.325, 1.056, 6.111], [2.989, 4.024, 6.023], [5.724, 7.842, 6.004], [2.729, 10.01, 6.094], [5.944, 1.931, 6.12], [5.929, 9.873, 6.107], [2.736, 2.043, 6.133], [2.865, 5.961, 6.082], [5.87, 5.893, 6.091], [7.166, 8.042, 7.479], [7.324, 10.09, 7.561], [5.832, 4.818, 7.571], [4.246, 3.887, 7.54], [2.923, 7.018, 7.579], [1.274, 1.844, 7.656], [4.482, 7.971, 7.542], [1.573, 3.795, 7.698], [4.36, 11.848, 7.689], [4.279, 0.108, 7.731], [5.849, 7.878, 8.852], [5.715, 5.992, 8.972], [3.094, 3.998, 9.0], [2.763, 5.894, 9.03], [2.644, 9.896, 9.13], [5.825, 9.807, 9.113], [4.242, 10.772, 9.187], [5.959, 1.884, 9.309], [4.32, 0.992, 9.378], [2.754, 2.1, 9.406], [6.938, 7.905, 10.409], [7.194, 9.833, 10.612], [4.113, 4.191, 10.607], [5.32, 5.576, 10.69], [2.338, 6.577, 10.706], [1.324, 1.643, 10.818], [4.251, 11.671, 10.81], [7.152, 11.756, 10.861], [4.144, 6.948, 11.192], [1.231, 5.112, 11.298], [5.785, 9.638, 12.069], [2.875, 9.393, 12.098], [5.851, 2.066, 12.242], [2.639, 1.834, 12.273], [4.233, 10.69, 12.419], [4.2, 3.405, 12.594], [3.918, 0.258, 12.753], [3.939, 7.768, 12.839], [2.099, 7.002, 12.966], [1.396, 5.241, 13.204], [5.332, 5.182, 13.472], [7.048, 8.928, 13.617], [1.216, 1.689, 14.076], [3.694, 10.644, 14.936], [4.456, 8.213, 15.215], [2.394, 4.324, 15.224], [3.886, 2.395, 15.275], [5.335, 5.239, 15.707], [6.786, 11.524, 16.07], [2.616, 6.475, 16.515], [6.539, 8.133, 16.739], [1.029, 0.251, 16.884], [5.378, 2.188, 17.073], [2.488, 3.005, 17.877], [3.75, 9.087, 17.861], [5.475, 4.049, 18.605], [6.743, 9.722, 18.677], [3.763, 5.792, 18.683], [5.233, 11.615, 18.823], [5.303, 0.603, 19.654], [6.849, 6.607, 19.59], [2.43, 1.476, 20.474], [4.108, 7.482, 20.49], [0.926, 3.38, 20.544], [2.357, 9.281, 20.656], [5.226, 10.18, 21.66], [3.907, 4.167, 21.405]]}, "structure_relaxed_in_r2scan": {"lattice_angstrom": [[5.808, 0.0, 0.0], [2.884, 11.902, 0.0], [0.812, 3.865, 37.855]], "species": ["Ga", "Ga", "Ga", "Ga", "Ga", "Y", "Ga", "Ga", "Ga", "Ga", "Y", "Y", "Y", "Ga", "O", "Ga", "Ga", "O", "O", "O", "Y", "Y", "O", "O", "O", "O", "Ga", "O", "O", "Ga", "Ga", "Ga", "O", "O", "O", "O", "Ga", "O", "Ga", "O", "O", "O", "Ga", "Ga", "Ga", "Ga", "Ga", "Ga", "O", "O", "O", "O", "O", "O", "Ga", "Ga", "Ga", "Ga", "O", "O", "O", "O", "O", "O", "Ga", "Ga", "Ga", "Ga", "O", "O", "O", "O", "O", "O", "Ga", "Ga", "Ga", "Ga", "O", "O", "O", "O", "O", "O", "Ga", "Ga", "Ga", "Ga", "O", "O", "O", "O", "O", "O", "Ga", "Ga", "Ga", "Ga", "O", "O", "O", "O", "O", "O", "Ga", "Ga", "Ga", "Ga", "O", "O", "O", "O", "O", "O", "Ga", "Ga", "Ga", "Ga", "O", "O", "O", "O", "O", "O", "Ga", "Ga", "Ga", "Ga", "O", "O", "O", "O", "O", "O", "O", "Ga", "Ga", "O", "Ga", "Ga", "O", "O", "O", "O", "Ga", "O", "Ga", "O", "O", "O", "Ga", "O", "Ga", "O", "O", "Ga", "O", "Ga", "Ga", "Ga", "O", "O", "O", "O", "O", "O", "O", "O", "Ga", "Y", "Ga", "Ga", "O", "Ga", "O", "Y", "Y", "Ga", "Ga", "Ga", "Ga", "Y", "Y", "Ga", "Ga", "Ga", "Ga", "Y", "Y", "Ga", "Ga", "Ga", "Ga", "Y", "Y", "Ga", "Ga", "Ga", "Ga", "Y", "Y"], "cartesian_positions_angstrom": [[5.969, 1.194, -15.568], [7.333, 7.208, -15.422], [5.769, 9.051, -15.422], [4.635, 3.269, -15.324], [2.086, 2.972, -15.054], [2.933, 9.96, -14.634], [6.462, 4.952, -14.507], [6.094, 10.712, -13.666], [1.688, 0.866, -13.613], [3.132, 7.197, -13.579], [4.59, 1.31, -12.865], [3.469, 4.416, -12.616], [5.798, 7.617, -12.559], [4.056, 10.686, -12.143], [5.093, 3.204, -11.672], [6.127, 4.994, -11.175], [2.938, 7.098, -10.946], [1.993, 3.972, -10.852], [7.126, 8.059, -10.709], [4.791, 0.58, -10.749], [1.148, 1.837, -10.727], [7.058, 10.338, -10.742], [4.552, 7.998, -10.664], [4.841, 11.581, -10.569], [5.903, 5.751, -9.326], [2.92, 6.036, -9.294], [5.761, 7.722, -9.199], [2.746, 2.167, -9.086], [2.696, 10.026, -9.077], [4.34, 1.252, -9.065], [2.763, 4.171, -9.031], [4.339, 10.73, -8.998], [5.889, 9.754, -8.917], [5.899, 2.17, -8.875], [4.105, 4.079, -7.647], [4.271, 0.076, -7.633], [5.734, 4.909, -7.703], [4.56, 7.78, -7.645], [2.918, 6.99, -7.689], [7.142, 7.946, -7.618], [4.363, 11.892, -7.56], [1.54, 3.957, -7.553], [7.314, 9.981, -7.575], [1.362, 1.918, -7.501], [4.346, 10.816, -6.063], [4.344, 1.069, -6.084], [2.975, 4.11, -6.054], [5.72, 7.795, -6.098], [2.728, 9.95, -6.076], [5.938, 1.975, -6.022], [5.924, 9.819, -6.064], [2.766, 2.088, -6.072], [2.846, 6.02, -6.096], [5.827, 5.868, -6.106], [5.802, 4.873, -4.557], [2.89, 7.029, -4.557], [7.328, 10.013, -4.557], [1.364, 1.888, -4.557], [4.192, 3.996, -4.557], [4.5, 7.906, -4.557], [1.58, 3.888, -4.557], [7.111, 8.013, -4.557], [4.309, 0.045, -4.557], [4.382, 11.857, -4.557], [4.339, 10.824, -3.038], [4.352, 1.078, -3.038], [2.982, 4.062, -3.038], [5.709, 7.839, -3.038], [2.729, 9.947, -3.038], [5.962, 1.955, -3.038], [5.926, 9.839, -3.038], [2.766, 2.062, -3.038], [2.847, 5.996, -3.038], [5.844, 5.906, -3.038], [5.802, 4.873, -1.519], [2.89, 7.029, -1.519], [7.328, 10.013, -1.519], [1.364, 1.888, -1.519], [4.192, 3.996, -1.519], [4.5, 7.906, -1.519], [1.58, 3.888, -1.519], [7.111, 8.013, -1.519], [4.309, 0.045, -1.519], [4.382, 11.857, -1.519], [4.339, 10.824, 0.0], [4.352, 1.078, 0.0], [2.982, 4.062, 0.0], [5.709, 7.839, 0.0], [2.729, 9.947, 0.0], [5.962, 1.955, 0.0], [5.926, 9.839, 0.0], [2.766, 2.062, 0.0], [2.847, 5.996, 0.0], [5.844, 5.906, 0.0], [5.802, 4.873, 1.519], [2.89, 7.029, 1.519], [7.328, 10.013, 1.519], [1.364, 1.888, 1.519], [4.192, 3.996, 1.519], [4.5, 7.906, 1.519], [1.58, 3.888, 1.519], [7.111, 8.013, 1.519], [4.309, 0.045, 1.519], [4.382, 11.857, 1.519], [4.339, 10.824, 3.038], [4.352, 1.078, 3.038], [2.982, 4.062, 3.038], [5.709, 7.839, 3.038], [2.729, 9.947, 3.038], [5.962, 1.955, 3.038], [5.926, 9.839, 3.038], [2.766, 2.062, 3.038], [2.847, 5.996, 3.038], [5.844, 5.906, 3.038], [5.802, 4.873, 4.557], [2.89, 7.029, 4.557], [7.328, 10.013, 4.557], [1.364, 1.888, 4.557], [4.192, 3.996, 4.557], [4.5, 7.906, 4.557], [1.58, 3.888, 4.557], [7.111, 8.013, 4.557], [4.309, 0.045, 4.557], [4.382, 11.857, 4.557], [4.35, 10.871, 6.112], [4.353, 1.072, 6.111], [2.983, 4.032, 6.04], [5.718, 7.848, 6.029], [2.733, 10.01, 6.068], [5.982, 1.922, 6.122], [5.93, 9.87, 6.077], [2.76, 2.046, 6.085], [2.87, 5.973, 6.082], [5.869, 5.905, 6.06], [7.168, 8.027, 7.464], [7.339, 10.076, 7.565], [5.842, 4.829, 7.544], [4.255, 3.915, 7.507], [2.924, 6.998, 7.623], [1.343, 1.851, 7.69], [4.493, 7.943, 7.553], [1.592, 3.832, 7.633], [4.368, 11.844, 7.688], [4.286, 0.093, 7.68], [5.877, 7.872, 8.883], [5.744, 5.987, 8.936], [3.115, 4.001, 8.992], [2.793, 5.89, 9.085], [2.67, 9.906, 9.079], [5.849, 9.798, 9.082], [4.268, 10.77, 9.213], [5.94, 1.888, 9.282], [4.282, 1.001, 9.314], [2.741, 2.101, 9.226], [7.011, 7.897, 10.379], [7.248, 9.852, 10.622], [4.201, 4.091, 10.538], [5.372, 5.502, 10.638], [2.412, 6.606, 10.817], [1.131, 1.597, 10.861], [4.287, 11.663, 10.821], [7.132, 11.792, 10.774], [4.265, 6.874, 11.238], [1.252, 5.074, 11.29], [5.899, 9.64, 12.087], [2.821, 9.529, 11.945], [5.562, 1.843, 12.277], [2.352, 2.084, 12.176], [4.314, 10.567, 12.431], [4.025, 3.38, 12.561], [4.17, 0.261, 12.7], [4.252, 7.058, 13.135], [2.264, 6.853, 12.879], [1.317, 5.187, 13.21], [5.181, 5.329, 13.374], [7.3, 8.863, 13.526], [1.143, 1.726, 14.092], [3.614, 10.624, 14.902], [4.533, 8.259, 15.241], [2.285, 4.329, 15.262], [3.835, 2.442, 15.221], [5.275, 5.25, 15.839], [6.712, 11.516, 15.974], [2.573, 6.515, 16.491], [6.593, 8.223, 16.659], [0.955, 0.246, 16.839], [5.347, 2.219, 16.988], [2.427, 2.988, 17.866], [3.691, 9.11, 17.856], [5.38, 3.974, 18.646], [6.638, 9.727, 18.682], [3.709, 5.76, 18.673], [5.234, 11.694, 18.74], [5.277, 0.632, 19.644], [6.781, 6.609, 19.58], [2.409, 1.474, 20.478], [3.994, 7.472, 20.482], [0.892, 3.381, 20.546], [2.347, 9.382, 20.575], [5.196, 10.206, 21.562], [3.84, 4.143, 21.371]]}}, {"contact_face": "(10-11)", "contact_strains_percent": [6.9, -6.0], "area_angstrom2": 69.1, "formula": "Ga91O96Y20", "electron_barrier_eV": -0.01, "hole_barrier_eV": 4.2, "interface_energy_J_per_m2": -0.27, "k_mesh": [6, 2, 1], "largest_force_eV_per_angstrom": 0.089, "relaxation_settled": true, "thickest_mixed_layer_angstrom": 3.6, "contact_atoms": 50, "contact_atoms_over_3.6_angstrom_from_the_semiconductors": 25, "structure_from_the_learned_potential": {"lattice_angstrom": [[5.808, 0.0, 0.0], [2.884, 11.902, 0.0], [2.106, 5.102, 39.465]], "species": ["Y", "Y", "Y", "Ga", "Ga", "Ga", "Ga", "Ga", "O", "Ga", "Y", "Y", "Y", "O", "Ga", "O", "O", "O", "Y", "O", "Ga", "O", "O", "O", "Ga", "O", "O", "Ga", "Ga", "O", "Ga", "O", "O", "O", "Ga", "Ga", "O", "O", "Ga", "Ga", "Ga", "Ga", "Ga", "O", "O", "O", "O", "O", "O", "Ga", "Ga", "Ga", "Ga", "O", "O", "O", "O", "O", "O", "Ga", "Ga", "Ga", "Ga", "O", "O", "O", "O", "O", "O", "Ga", "Ga", "Ga", "Ga", "O", "O", "O", "O", "O", "O", "Ga", "Ga", "Ga", "Ga", "O", "O", "O", "O", "O", "O", "Ga", "Ga", "Ga", "Ga", "O", "O", "O", "O", "O", "O", "Ga", "Ga", "Ga", "Ga", "O", "O", "O", "O", "O", "O", "Ga", "Ga", "Ga", "Ga", "O", "O", "O", "O", "O", "O", "Ga", "Ga", "Ga", "Ga", "O", "O", "O", "O", "O", "O", "Ga", "Ga", "Ga", "O", "O", "O", "Ga", "O", "O", "O", "O", "Ga", "O", "O", "O", "Ga", "Ga", "Ga", "O", "O", "Ga", "O", "O", "Ga", "Ga", "O", "O", "O", "Ga", "O", "Y", "O", "O", "O", "Ga", "O", "Ga", "Ga", "O", "Y", "O", "Ga", "Y", "Ga", "Y", "Ga", "Ga", "O", "Ga", "Ga", "Ga", "Y", "Y", "Y", "Ga", "Ga", "Ga", "Ga", "Ga", "Ga", "Y", "Y", "Y", "Ga", "Ga", "Ga", "Ga", "Ga", "Ga", "Y", "Y", "Y", "Ga", "Ga", "Ga", "Ga", "Ga", "Ga"], "cartesian_positions_angstrom": [[5.718, 1.007, -14.509], [3.717, 8.854, -14.502], [4.483, 4.738, -14.226], [1.353, 3.661, -13.79], [6.738, 7.767, -13.707], [5.558, 11.724, -13.756], [4.717, 7.197, -12.424], [3.411, 10.951, -12.323], [4.292, 5.274, -11.962], [4.65, 0.804, -11.936], [6.218, 9.891, -11.396], [2.158, 5.983, -11.367], [1.966, 1.768, -11.18], [4.684, 11.497, -10.686], [3.084, 9.019, -10.718], [1.609, 3.962, -10.669], [4.699, 8.039, -10.632], [7.338, 7.979, -10.554], [5.245, 3.929, -10.471], [3.503, 2.544, -9.657], [4.636, 0.877, -9.467], [0.454, 1.914, -9.267], [5.9, 5.768, -9.29], [2.966, 5.877, -9.266], [5.894, 7.719, -9.093], [6.039, 9.807, -9.077], [3.0, 9.859, -9.013], [4.524, 10.86, -8.958], [2.683, 4.079, -8.915], [4.407, 0.093, -7.766], [2.974, 6.946, -7.718], [4.615, 7.755, -7.65], [4.159, 4.052, -7.592], [7.215, 7.948, -7.636], [7.397, 9.987, -7.66], [5.722, 5.017, -7.604], [1.596, 0.028, -7.512], [1.437, 3.846, -7.556], [1.169, 1.881, -7.482], [4.35, 10.789, -6.026], [4.266, 1.014, -6.136], [2.992, 4.08, -6.004], [5.732, 7.844, -6.045], [2.727, 9.961, -6.11], [5.847, 1.962, -6.028], [5.94, 9.828, -6.145], [2.718, 2.078, -6.158], [2.865, 5.997, -6.118], [5.894, 5.925, -6.06], [5.802, 4.873, -4.557], [2.89, 7.029, -4.557], [7.328, 10.013, -4.557], [1.364, 1.888, -4.557], [4.192, 3.996, -4.557], [4.5, 7.906, -4.557], [1.58, 3.888, -4.557], [7.111, 8.013, -4.557], [4.309, 0.045, -4.557], [4.382, 11.857, -4.557], [4.339, 10.824, -3.038], [4.352, 1.078, -3.038], [2.982, 4.062, -3.038], [5.709, 7.839, -3.038], [2.729, 9.947, -3.038], [5.962, 1.955, -3.038], [5.926, 9.839, -3.038], [2.766, 2.062, -3.038], [2.847, 5.996, -3.038], [5.844, 5.906, -3.038], [5.802, 4.873, -1.519], [2.89, 7.029, -1.519], [7.328, 10.013, -1.519], [1.364, 1.888, -1.519], [4.192, 3.996, -1.519], [4.5, 7.906, -1.519], [1.58, 3.888, -1.519], [7.111, 8.013, -1.519], [4.309, 0.045, -1.519], [4.382, 11.857, -1.519], [4.339, 10.824, 0.0], [4.352, 1.078, 0.0], [2.982, 4.062, 0.0], [5.709, 7.839, 0.0], [2.729, 9.947, 0.0], [5.962, 1.955, 0.0], [5.926, 9.839, 0.0], [2.766, 2.062, 0.0], [2.847, 5.996, 0.0], [5.844, 5.906, 0.0], [5.802, 4.873, 1.519], [2.89, 7.029, 1.519], [7.328, 10.013, 1.519], [1.364, 1.888, 1.519], [4.192, 3.996, 1.519], [4.5, 7.906, 1.519], [1.58, 3.888, 1.519], [7.111, 8.013, 1.519], [4.309, 0.045, 1.519], [4.382, 11.857, 1.519], [4.339, 10.824, 3.038], [4.352, 1.078, 3.038], [2.982, 4.062, 3.038], [5.709, 7.839, 3.038], [2.729, 9.947, 3.038], [5.962, 1.955, 3.038], [5.926, 9.839, 3.038], [2.766, 2.062, 3.038], [2.847, 5.996, 3.038], [5.844, 5.906, 3.038], [5.802, 4.873, 4.557], [2.89, 7.029, 4.557], [7.328, 10.013, 4.557], [1.364, 1.888, 4.557], [4.192, 3.996, 4.557], [4.5, 7.906, 4.557], [1.58, 3.888, 4.557], [7.111, 8.013, 4.557], [4.309, 0.045, 4.557], [4.382, 11.857, 4.557], [4.349, 10.842, 6.09], [4.289, 1.086, 6.041], [3.005, 4.059, 6.057], [5.721, 7.828, 6.05], [2.739, 9.966, 6.105], [5.876, 2.007, 6.036], [5.93, 9.854, 6.11], [2.714, 2.079, 6.132], [2.844, 5.969, 6.072], [5.852, 5.871, 6.137], [1.214, 1.905, 7.491], [2.92, 7.064, 7.518], [7.326, 10.027, 7.583], [7.14, 8.025, 7.61], [4.281, 0.085, 7.588], [4.526, 7.927, 7.592], [5.796, 4.876, 7.686], [4.194, 3.942, 7.661], [4.382, 11.927, 7.64], [1.567, 3.817, 7.725], [2.868, 5.967, 9.02], [5.743, 7.894, 9.108], [5.944, 9.918, 9.101], [2.721, 10.039, 9.131], [5.946, 1.985, 9.134], [2.987, 4.078, 9.149], [4.385, 0.939, 9.156], [4.349, 10.857, 9.18], [5.804, 5.933, 9.215], [3.01, 2.172, 9.664], [2.847, 7.144, 10.38], [4.424, 8.021, 10.505], [7.085, 8.048, 10.54], [1.316, 1.907, 10.572], [7.315, 10.065, 10.652], [1.608, 0.031, 10.689], [1.619, 4.097, 10.739], [4.465, 0.088, 10.775], [5.83, 5.141, 10.876], [4.239, 4.152, 10.969], [4.265, 1.967, 11.94], [5.904, 9.804, 12.096], [2.883, 6.514, 12.131], [2.737, 9.524, 12.142], [2.78, 4.68, 12.197], [0.549, 2.129, 12.252], [4.384, 8.528, 12.328], [4.807, 11.286, 12.434], [6.006, 5.996, 12.491], [7.161, 7.954, 12.976], [2.974, 0.766, 13.16], [3.098, 10.594, 14.067], [1.129, 1.449, 14.307], [2.605, 3.857, 14.476], [5.459, 5.308, 14.482], [4.159, 0.478, 14.809], [4.08, 8.241, 14.908], [3.815, 4.693, 15.717], [6.405, 7.589, 16.085], [1.058, 3.534, 16.402], [5.236, 11.456, 16.297], [8.034, 10.283, 16.863], [4.057, 2.686, 16.905], [3.179, 6.353, 17.023], [6.207, 5.552, 17.601], [1.246, 1.38, 17.492], [5.191, 9.299, 17.409], [4.443, 4.717, 19.146], [5.234, 0.715, 18.953], [3.482, 8.685, 19.064], [6.374, 7.672, 19.643], [1.511, 3.677, 19.636], [5.279, 11.561, 19.631], [3.508, 6.6, 20.286], [4.433, 2.572, 20.264], [8.223, 10.541, 20.177], [1.718, 5.904, 21.778], [2.61, 1.873, 21.762], [6.51, 9.869, 21.777], [3.61, 8.826, 22.33], [4.655, 4.827, 22.411], [5.552, 0.815, 22.398], [6.491, 7.751, 22.912], [1.761, 3.8, 22.958], [5.523, 11.674, 23.004], [4.806, 7.113, 24.547], [5.803, 3.038, 24.515], [3.749, 10.903, 24.567]]}, "structure_relaxed_in_r2scan": {"lattice_angstrom": [[5.808, 0.0, 0.0], [2.884, 11.902, 0.0], [2.047, 5.023, 39.413]], "species": ["Y", "Y", "Y", "Ga", "Ga", "Ga", "Ga", "Ga", "O", "Ga", "Y", "Y", "Y", "O", "Ga", "O", "O", "O", "Y", "O", "Ga", "O", "O", "O", "Ga", "O", "O", "Ga", "Ga", "O", "Ga", "O", "O", "O", "Ga", "Ga", "O", "O", "Ga", "Ga", "Ga", "Ga", "Ga", "O", "O", "O", "O", "O", "O", "Ga", "Ga", "Ga", "Ga", "O", "O", "O", "O", "O", "O", "Ga", "Ga", "Ga", "Ga", "O", "O", "O", "O", "O", "O", "Ga", "Ga", "Ga", "Ga", "O", "O", "O", "O", "O", "O", "Ga", "Ga", "Ga", "Ga", "O", "O", "O", "O", "O", "O", "Ga", "Ga", "Ga", "Ga", "O", "O", "O", "O", "O", "O", "Ga", "Ga", "Ga", "Ga", "O", "O", "O", "O", "O", "O", "Ga", "Ga", "Ga", "Ga", "O", "O", "O", "O", "O", "O", "Ga", "Ga", "Ga", "Ga", "O", "O", "O", "O", "O", "O", "Ga", "Ga", "Ga", "O", "O", "O", "Ga", "O", "O", "O", "O", "Ga", "O", "O", "O", "Ga", "Ga", "Ga", "O", "O", "Ga", "O", "O", "Ga", "Ga", "O", "O", "O", "Ga", "O", "Y", "O", "O", "O", "Ga", "O", "Ga", "Ga", "O", "Y", "O", "Ga", "Y", "Ga", "Y", "Ga", "Ga", "O", "Ga", "Ga", "Ga", "Y", "Y", "Y", "Ga", "Ga", "Ga", "Ga", "Ga", "Ga", "Y", "Y", "Y", "Ga", "Ga", "Ga", "Ga", "Ga", "Ga", "Y", "Y", "Y", "Ga", "Ga", "Ga", "Ga", "Ga", "Ga"], "cartesian_positions_angstrom": [[5.707, 1.062, -14.485], [3.587, 8.824, -14.42], [4.517, 4.827, -14.278], [1.305, 3.698, -13.758], [6.474, 7.726, -13.799], [5.488, 11.739, -13.745], [4.588, 7.224, -12.346], [3.415, 10.994, -12.315], [4.263, 5.3, -11.953], [4.63, 0.827, -11.923], [6.227, 9.841, -11.435], [2.099, 6.006, -11.483], [1.99, 1.8, -11.233], [4.716, 11.488, -10.698], [3.089, 8.999, -10.749], [1.618, 3.971, -10.638], [4.755, 8.125, -10.572], [7.34, 7.975, -10.519], [5.248, 3.942, -10.581], [3.55, 2.591, -9.677], [4.661, 0.907, -9.464], [0.497, 1.9, -9.234], [5.864, 5.767, -9.268], [2.937, 5.896, -9.265], [5.92, 7.727, -9.092], [6.075, 9.824, -9.029], [3.04, 9.847, -9.001], [4.552, 10.869, -8.984], [2.667, 4.099, -8.959], [4.435, 0.1, -7.74], [2.985, 6.939, -7.738], [4.623, 7.757, -7.628], [4.151, 4.043, -7.554], [7.224, 7.953, -7.597], [7.444, 9.999, -7.692], [5.717, 4.993, -7.612], [1.612, 0.023, -7.505], [1.465, 3.85, -7.529], [1.176, 1.879, -7.48], [4.362, 10.79, -6.045], [4.273, 1.018, -6.147], [2.989, 4.085, -6.035], [5.748, 7.843, -6.076], [2.73, 9.975, -6.088], [5.862, 1.953, -6.006], [5.948, 9.826, -6.082], [2.718, 2.067, -6.103], [2.867, 6.006, -6.103], [5.889, 5.916, -6.051], [5.802, 4.873, -4.557], [2.89, 7.029, -4.557], [7.328, 10.013, -4.557], [1.364, 1.888, -4.557], [4.192, 3.996, -4.557], [4.5, 7.906, -4.557], [1.58, 3.888, -4.557], [7.111, 8.013, -4.557], [4.309, 0.045, -4.557], [4.382, 11.857, -4.557], [4.339, 10.824, -3.038], [4.352, 1.078, -3.038], [2.982, 4.062, -3.038], [5.709, 7.839, -3.038], [2.729, 9.947, -3.038], [5.962, 1.955, -3.038], [5.926, 9.839, -3.038], [2.766, 2.062, -3.038], [2.847, 5.996, -3.038], [5.844, 5.906, -3.038], [5.802, 4.873, -1.519], [2.89, 7.029, -1.519], [7.328, 10.013, -1.519], [1.364, 1.888, -1.519], [4.192, 3.996, -1.519], [4.5, 7.906, -1.519], [1.58, 3.888, -1.519], [7.111, 8.013, -1.519], [4.309, 0.045, -1.519], [4.382, 11.857, -1.519], [4.339, 10.824, 0.0], [4.352, 1.078, 0.0], [2.982, 4.062, 0.0], [5.709, 7.839, 0.0], [2.729, 9.947, 0.0], [5.962, 1.955, 0.0], [5.926, 9.839, 0.0], [2.766, 2.062, 0.0], [2.847, 5.996, 0.0], [5.844, 5.906, 0.0], [5.802, 4.873, 1.519], [2.89, 7.029, 1.519], [7.328, 10.013, 1.519], [1.364, 1.888, 1.519], [4.192, 3.996, 1.519], [4.5, 7.906, 1.519], [1.58, 3.888, 1.519], [7.111, 8.013, 1.519], [4.309, 0.045, 1.519], [4.382, 11.857, 1.519], [4.339, 10.824, 3.038], [4.352, 1.078, 3.038], [2.982, 4.062, 3.038], [5.709, 7.839, 3.038], [2.729, 9.947, 3.038], [5.962, 1.955, 3.038], [5.926, 9.839, 3.038], [2.766, 2.062, 3.038], [2.847, 5.996, 3.038], [5.844, 5.906, 3.038], [5.802, 4.873, 4.557], [2.89, 7.029, 4.557], [7.328, 10.013, 4.557], [1.364, 1.888, 4.557], [4.192, 3.996, 4.557], [4.5, 7.906, 4.557], [1.58, 3.888, 4.557], [7.111, 8.013, 4.557], [4.309, 0.045, 4.557], [4.382, 11.857, 4.557], [4.35, 10.852, 6.113], [4.305, 1.089, 6.058], [3.004, 4.061, 6.101], [5.726, 7.834, 6.078], [2.734, 9.984, 6.083], [5.901, 1.99, 6.026], [5.929, 9.86, 6.066], [2.729, 2.077, 6.089], [2.851, 5.974, 6.057], [5.849, 5.876, 6.116], [1.237, 1.921, 7.517], [2.918, 7.05, 7.534], [7.33, 10.033, 7.602], [7.142, 8.027, 7.558], [4.288, 0.088, 7.582], [4.527, 7.914, 7.576], [5.815, 4.884, 7.684], [4.206, 3.966, 7.647], [4.383, 11.937, 7.629], [1.587, 3.839, 7.66], [2.857, 5.967, 9.021], [5.739, 7.9, 9.128], [5.94, 9.926, 9.046], [2.73, 10.071, 9.106], [5.937, 1.996, 9.106], [3.042, 4.085, 9.204], [4.372, 0.958, 9.163], [4.362, 10.879, 9.198], [5.804, 5.927, 9.197], [2.932, 2.151, 9.506], [2.845, 7.15, 10.401], [4.425, 8.021, 10.471], [7.096, 8.067, 10.465], [1.307, 1.925, 10.558], [7.358, 10.07, 10.684], [1.612, 0.047, 10.691], [1.611, 4.071, 10.71], [4.476, 0.116, 10.765], [5.812, 5.124, 10.869], [4.225, 4.11, 10.891], [4.293, 1.954, 12.049], [5.939, 9.83, 12.039], [2.892, 6.52, 12.124], [2.776, 9.474, 12.067], [2.708, 4.697, 12.248], [0.586, 2.115, 12.256], [4.433, 8.518, 12.321], [4.785, 11.26, 12.454], [6.02, 5.985, 12.454], [7.204, 8.005, 13.054], [2.989, 0.718, 13.193], [3.21, 10.555, 14.221], [1.14, 1.47, 14.342], [2.764, 3.759, 14.477], [5.523, 5.279, 14.482], [4.19, 0.382, 14.798], [4.154, 8.155, 14.875], [3.85, 4.728, 15.696], [6.452, 7.593, 16.118], [1.069, 3.529, 16.389], [5.165, 11.442, 16.277], [7.997, 10.297, 16.898], [4.09, 2.647, 16.896], [3.238, 6.365, 17.001], [6.264, 5.536, 17.59], [1.279, 1.391, 17.523], [5.124, 9.248, 17.36], [4.562, 4.738, 19.187], [5.307, 0.732, 19.014], [3.574, 8.72, 19.15], [6.344, 7.637, 19.622], [1.534, 3.693, 19.655], [5.249, 11.524, 19.632], [3.36, 6.535, 20.172], [4.343, 2.557, 20.208], [8.072, 10.459, 20.08], [1.777, 5.918, 21.877], [2.659, 1.894, 21.826], [6.575, 9.879, 21.88], [3.538, 8.762, 22.332], [4.6, 4.85, 22.39], [5.475, 0.77, 22.388], [6.301, 7.671, 22.819], [1.572, 3.722, 22.906], [5.347, 11.619, 22.888], [4.775, 7.105, 24.61], [5.662, 3.004, 24.511], [3.743, 10.866, 24.585]]}}], "notes_on_the_results": {"notes": ["in cells 1 and 2 one or more of the contact's atoms have at least four O neighbours, as in their oxide, which the mixed layer's thickness can miss; the barrier is that of this reacted interface", "at electron barriers under 0.31 eV the Fermi level is inside r²SCAN's own conduction band, whose electrons may hold the barrier up", "in all of its cells the two crystals have mixed, so the interface isn't abrupt: the barrier there is that of the mixed layer found, and not of the contact's own crystal and face, and the interface energy includes the heat of that reaction, as far as this thin cell and short search let it go", "the search could add or remove atoms at the chemical potentials given, as if from a reservoir, and the interface energy includes what that gained; had the two crystals been their only source, with pure elements left over, the same cells would give 0.53 J/m², or less if those elements reacted in turn", "the valence edge is the highest level on the k-mesh, without spin–orbit coupling, so the gap and the hole barrier may be a little over this method's converged values"]}, "run_times": ["structure search with the learned potential PET-MAD, 3 runs (185 to 207 atoms): 896 to 1,000 s each on 16 vCPUs (AMD EPYC).", "r²SCAN relaxation, 2 runs (201 to 207 atoms): 301 to 1,122 s each on 16 vCPUs (Intel Xeon).", "r²SCAN single point (201 atoms): 1,318 s on 16 vCPUs (AMD EPYC).", "r²SCAN single point (207 atoms): 324 s on 16 vCPUs (Intel Xeon)."]}